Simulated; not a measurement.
{"formula": "Rb2EuF6", "space_group": "P-3m1", "property": "magnetic ground state among collinear orders", "method": {"name": "r²SCAN", "program": "dft", "known_error": "On compounds whose moments are Eu's in our tests, it told rightly whether a magnet has a net moment or is an antiferromagnet in 40 of 65, gave a net moment to 25 of the 51 antiferromagnets, and gave moments to all 6 that have no magnetic order. Its competing phases and elements may have used any of our builds. Put on one zero, their energies agreed within 0.13 meV per atom in nine of ten, but about one magnetic run in fifty ended in another state."}, "notes": ["The moments are spins alone, and a site's is that within a sphere whose radius is about 0.4 of its atom's shortest bond.", "r²SCAN puts Eu's filled 4f levels too high, which narrows the gap of a compound of divalent Eu or closes it, and its volume can be 5% too small. It also binds trivalent Eu too weakly, by about 0.6 eV for each Eu atom beyond its usual error, in our test against measurement.", "Beside the open 4f shell of trivalent Ce, Eu or Yb, the gap in r²SCAN usually opens at the 4f levels, and was 4 to 8 times too narrow in our tests on five oxides."], "caution": "Some of these results are doubtful; see the notes after them.", "values": {"magnetic_order": "ferromagnetic", "kind_of_order_is_decided_in_this_method": false, "net_moment_μB_per_formula_unit": 5.0, "magnetisation_T": 0.36, "site_moments_μB": {"Eu": 5.4, "F": [-0.09, -0.13]}, "list_of_orders_from_another_structure_or_filling": [{"order": "parallel spins", "energy_meV_per_magnetic_atom": 0}, {"order": "spins opposed in all of the Eu–Eu pairs at 4.66 Å and none at 6.28 Å", "energy_meV_per_magnetic_atom": 0.1}, {"order": "spins opposed in none of the Eu–Eu pairs at 4.66 Å and half at 6.28 Å", "energy_meV_per_magnetic_atom": 0.5}, {"order": "spins opposed in all of the Eu–Eu pairs at 4.66 Å and all at 6.28 Å", "energy_meV_per_magnetic_atom": 0.9}]}, "structure": {"cell": {"a": 6.323, "c": 4.665}, "sites": [["Rb", "2d", "1/3", "2/3", 0.2879], ["Eu", "1a", 0, 0, 0], ["F", "6i", 0.167, 0.833, 0.7656]], "relaxed_in": "r²SCAN", "starting_structure": "a calculated one from the Alexandria database"}, "ground_state": {"method": "r²SCAN", "program": "dft", "energy_above_hull_meV_per_atom": 20}, "notes_on_the_results": {"notes": ["By their coarse meshes of k-points, the list's energies can be several meV off.", "The runs in the list of orders had another structure, spin state or filling of the orbitals than the ground state, so their energies don't measure the coupling of its spins.", "The lowest orders that were compared lie within 1 meV per magnetic atom of each other, so in this method the crystal would order only below about 10 K, if at all, unless other pairs of spins couple more strongly.", "The crystal lies 20 meV per atom above another structure of this formula, one built by analogy with a form of Rb₂TbF₆, in space group C2/c.", "Its Eu has a moment of about 6 μB, which marks it as trivalent, or nearly so. The real trivalent ion has no moment in its ground state, since its orbital moment, which is left out here, cancels its spin. r²SCAN also puts its one empty majority-spin 4f level at or just above the Fermi level, which closes any real gap or makes it far too narrow.", "The magnetic order is undecided, since the lowest states are too close to rank with confidence. One of them has opposed spins and no net moment, and the values are for another.", "This is the lowest state found from 14 collinear starts. The list's distances and energies, per Eu, are from rougher runs with fewer k-points, on one structure close to the final one. With the two compared states relaxed and with the full k-points, the best other state lies 0.1 meV per Eu higher. In the rougher runs, an opposed order at +0.5 meV per Eu has a gap in r²SCAN that is 0.13 eV wider than parallel spins'. The list leaves out further states, from +0.9 up.", "Parallel spins gain 178 meV per Eu on leaving the crystal's symmetry, under which the electrons share a degenerate level's orbitals equally. That comes from filling some of those orbitals rather than others, together with the distortion, and mostly from the filling if the atoms hardly move.", "Spin–orbit coupling, which the search of orders leaves out, splits an f shell's levels by itself, so the real crystal may gain nothing by distorting.", "A distortion to a lower symmetry strains the crystal by up to 1.5% and shifts atoms by up to 0.05 Å, which is averaged out in the structure that is given. Before that averaging, Eu has 6 F (2 at 2.11 and 4 at 2.14 Å)."]}}